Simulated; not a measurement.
{"subject": "Si₃Ge with Ga on 0.694% of the Si sites (2.5×10²⁰ cm⁻³)", "series": ["Dopants on 0.694% of the Si sites of Si₃Ge (2.5×10²⁰ cm⁻³)", "Ga on Si in Si₃Ge"], "host": {"name": "Si₃Ge", "space_group": "P-4m2", "conventional_vectors_ang": {"a": [0.0, -3.886, 0.0], "b": [3.886, 0.0, 0.0], "c": [0.0, 0.0, 5.493]}, "about": "Its lattice was relaxed beforehand in our DFT code, with r²SCAN. It's an ordered model of an alloy whose real crystals are usually disordered.", "conduction_edge_at": "M", "valence_edge_at": "Γ"}, "cell": {"about": "One neutral dopant in a periodic cell with the undoped lattice, so the dopants form an ordered array, all of them substitutional, with no pairs, clusters or compensating defects. It doesn't show whether so much can be dissolved, or how much of it would be active in a real sample. In particular, one neutral dopant can't form a negative DX centre by taking another's electron.", "formula": "Ge48Si143Ga", "nearest_dopants_apart_ang": 15.5, "vectors_ang": [[15.542, 0.0, 0.0], [0.0, 15.542, 0.0], [0.0, 0.0, 16.478]]}, "structure": {"method": "r²SCAN in VASP 6.6.1 (our patched build), on a k-mesh of 3×3×3, through Γ, with our own optimiser. PBEsol first relaxed 12 starts with no symmetry in a cell of 64 atoms: the dopant on each of the 2 distinct sites, and on the best one or two, with its neighbours moved out or in, with a bond broken in either of two ways, and shaken. r²SCAN then relaxed the lowest few there, each with the symmetry that it nearly had, and the best once more with no symmetry and a bond stretched. The lowest, and up to three others that might be lower at this concentration, were then relaxed in this cell. A form with less symmetry is taken only if it's lower by about 0.03 eV. In r²SCAN, a dopant whose valence differs from the replaced atom's began with a moment, and unless one is given lost it, or was lower without it. A hybrid's own relaxation, which wasn't run, might trap a carrier that this leaves free.", "site": "Si 2g, beside 2 Si and 2 Ge", "point_group": "mm2", "keeps_the_site's_symmetry": true, "dopant's_move_ang": 0.01, "bonds_ang": ["Si 2.386", "Si 2.386", "Ge 2.416", "Ge 2.416"], "the_replaced_atom's_bonds_ang": ["Si 2.362", "Si 2.362", "Ge 2.396", "Ge 2.396"], "atoms_near_the_dopant_ang": ["Ga 0.000 0.000 0.000", "Si 1.968 0.000 1.350", "Si -1.968 0.000 1.350", "Ge 0.000 1.950 -1.426", "Ge 0.000 -1.950 -1.426", "Si 1.958 -1.935 2.683", "Si 1.958 1.935 2.683", "Si -1.958 -1.935 2.683", "Si -1.958 1.935 2.683", "Si 0.000 3.882 -0.025", "Si 0.000 -3.882 -0.025", "Si 3.890 0.000 0.004", "Si -3.890 0.000 0.004", "Si 1.934 -1.957 -2.821", "Si 1.934 1.956 -2.821", "Si -1.934 -1.957 -2.821", "Si -1.934 1.956 -2.821"], "other_forms": [{"energy_over_it_eV": 0.12, "site": "Si 1c, beside 4 Si", "point_group": "-42m", "keeps_the_site's_symmetry": true, "dopant's_move_ang": 0.0, "bonds_ang": ["Si 2.383", "Si 2.383", "Si 2.383", "Si 2.383"]}], "notes": ["Another site or form lies close, and the other methods might prefer it."]}, "lattice_strain": {"method": "r²SCAN in VASP 6.6.1 (our patched build): the doped cell's stress, less the undoped cell's and corrected for the plane waves' cutoff and the forces left on its atoms, over the host's stiffness. This is the strain that would free the cell, to first order, averaged over the dopant's orientations. It includes the free carriers' own effect. The bands below are at the undoped lattice, and the gap's further change is the undoped host's under this strain, in r²SCAN.", "known_error": "Against measured lattices, for 17 dopants in Si, Ge, diamond, GaAs, GaSb and two oxides, the median error in the strain over the dopants' density was 0.25 Å³, or 9%, with every sign right, which passed our check. In those oxides, Nb's in SrTiO₃ was 1% too large, and Sn's in In₂O₃ 37% too small. It has no layered host.", "mean_linear_strain_percent": 0.023, "by_axis_percent": {"across c": 0.004, "along c": 0.061}, "linear_strain_over_the_dopants'_density_ang3": 0.92, "gap's_further_change_eV": -0.002}, "bands": {"method": "Each method is a self-consistent run in VASP 6.6.1 (our patched build) on the structure above, with a Gaussian smearing of 0.08 eV and no spin–orbit coupling. Our own script unfolds its orbitals by projecting them on the host's Bloch states. A doped cell's band edge is where most of the weight of the host's edge state has gone, so the dopant's own states may lie in the gap beyond it. Where the dopant splits degenerate states, an edge or valley is the mean of those that fold onto one k-point of the cell. Changes are from the same cell with no dopant, and an edge's own shift is against the mean potential at the cores of the host's atoms beyond the dopant's neighbours. A share on an atom is that of the weight within all the atoms' spheres. Carriers count as free where over half of their orbital (or 35%, if that gives a whole number of them) lies on the host's few states nearest the edge, or nearly all on its nearest dozen, and the edge itself holds some. Two filled orbitals that share one such state evenly count as one. The plane waves reach 430 eV, with the PAW files Ga_d_GW, Ge_GW and Si_GW. The undoped host's Fermi surface for that many carriers comes from fine k-meshes of its primitive cell, in the same method, at 0 K, and gives the rigid bands' values. The unfolded band's shift and slope at 4 pairs of k-points then give the values with the dopant, and those with the same carriers in a uniform background in its place. Those points lie away from the array's Bragg planes, on HSE06's surface for the nearest of 0.5, 1, 2 or 3 carriers in the cell. An ordered array also slows an orbital just by mixing in the host's states that it folds nearby, as a random alloy wouldn't. So the slope is divided by that which the same mixture of up to 14 of the nearest would have in the rigid bands. The Fermi level and the edges keep the array's repulsion between those states, except among nearly level ones, whose mean is taken. The optical mass is ne²/ε₀ωp², with ωp unscreened, so a measured plasma edge lies lower by about √ε∞. It has no enhancement by phonons. None of these functionals has the carriers' dynamical screening, which narrows a real doped crystal's gap, and only the hybrid has part of their exchange. The array folds host states near the valence edge onto each other, and the dopant's self-consistent potential mixes them. The scattering potential is the root-mean-square matrix element between those that first become nearly level, about 0.08 eV from the edge and 0.40 Å⁻¹ apart, times the cell's volume. Where a second band is nearly level at the same wavevector, the mean includes the element with it too, which may be zero by symmetry. In the Born approximation the rate of scattering between them goes as its square. It isn't a mobility, and says nothing of scattering between other states. It's left out where the dopant mixes them strongly with further levels.", "known_error": "The masses missed our check against measured plasma energies: for 10 pairs of host and dopant, HSE06's median error was 32%, and the meta-GGAs' 19 to 34%. In HSE06, Mo in In₂O₃ got no mass, and counts as a miss. P in Ge was within 1%, Sn in In₂O₃ about 10% too light, C in GaAs 45% too heavy, and Nb in SrTiO₃ 65% too light. Two labs' masses for Al in ZnO themselves differ by a factor of 1.8. The rise of the absorption edge, or of the Fermi level over the valence edge, missed our check: for 10 donors in oxides and GaN, HSE06's was always above the measured one, by a median of 0.24 eV, or 82%, and the meta-GGAs' by 0.23 to 0.29 eV. It had the right order in 39 of the 41 pairs of one lab's samples that differ by over 0.05 eV. The gap's narrowing by carriers missed our check: for Si in β-Ga₂O₃ and Zn in GaAs, HSE06 gave only about 12% of that inferred from measurements, and the meta-GGAs about 5%. In our tests on F in ZnO and Al in Si, a cutoff of 620 eV with finer grids moved the meta-GGAs' change of gap, Fermi level and mass by at most 1%. For Al in 54 atoms of Si, a finer k-mesh moved HSE06's by 3%, 1% and under 1%. The array's shape matters. For 147 dopants in two shapes of cell, scaled to one concentration, r²SCAN's change of gap differed by a median of 0.012 eV (28% of it), and for one in ten by over 0.04 eV, or more than its own size. Between two shapes of cell, for 120 donors and acceptors in r²SCAN, the dopant's effect on the Fermi level differed by a median of 0.006 eV (2% of its depth), and for one in ten by over 0.04 eV (9%). Its effect on the mass differed by under 4% of the mass for nine in ten.", "r²SCAN, a meta-GGA": {"k_mesh": "3×3×3, through Γ", "spin": "It was run without spin.", "outcome": "Each dopant gives 1 free hole to the host's valence band, or 2.5×10²⁰ cm⁻³.", "undoped_gap_eV": 0.553, "gap_change_eV": -0.041, "conduction_edge": {"shift_eV": 0.019, "weight_kept_percent": 100, "on_the_dopant_percent": 0.4}, "valence_edge": {"shift_eV": 0.06, "weight_kept_percent": 92, "on_the_dopant_percent": 2.6}, "next_valleys": [{"band": "conduction", "at": "0.33 of the way from Γ to Z", "from_the_edge_when_undoped_eV": 0.189, "change_eV": -0.002}], "free_holes": {"with_the_dopant": {"fermi_level_below_the_valence_edge_eV": 0.155, "fermi_level_below_the_conduction_edge_eV": 0.667, "optical_mass_in_electron_masses": 0.317, "unscreened_plasma_energy_eV": 1.05}, "undoped_in_a_uniform_background": {"gap_change_eV": 0.005, "fermi_level_below_the_valence_edge_eV": 0.147, "optical_mass_in_electron_masses": 0.311, "unscreened_plasma_energy_eV": 1.06}, "undoped_with_rigid_bands": {"fermi_level_below_the_valence_edge_eV": 0.147, "optical_mass_in_electron_masses": 0.311, "optical_mass_by_axis": {"across c": 0.312, "along c": 0.308}, "unscreened_plasma_energy_eV": 1.06, "states_at_the_fermi_level_per_eV_cm3": 2.9e+21}, "rigid_bands'_change_with_spin_orbit_coupling": {"fermi_level's_depth_eV": 0.035, "optical_mass_percent": 12}}, "band_at_the_fermi_surface": {"slope_over_the_undoped_band's": 0.98, "at_each_pair_of_k_points": [0.98, 0.98, 0.98, 0.98], "with_only_the_seven_nearest_put_down_to_the_array": 0.97, "with_the_array's_own_slowing": 0.95, "weight_kept_percent": 94, "on_the_dopant_percent": 2.3, "mostly_in_its_shell": "p", "on_the_replaced_atom_when_undoped_percent": 0.5}, "scattering_potential_for_holes_eV_ang3": 200.0}, "TASK, a meta-GGA made for band gaps": {"k_mesh": "3×3×3, through Γ", "spin": "It was run without spin.", "outcome": "Each dopant gives 1 free hole to the host's valence band, or 2.5×10²⁰ cm⁻³.", "undoped_gap_eV": 0.756, "gap_change_eV": -0.044, "conduction_edge": {"shift_eV": 0.021, "weight_kept_percent": 99, "on_the_dopant_percent": 0.3}, "valence_edge": {"shift_eV": 0.065, "weight_kept_percent": 93, "on_the_dopant_percent": 2.4}, "next_valleys": [{"band": "conduction", "at": "0.33 of the way from Γ to Z", "from_the_edge_when_undoped_eV": 0.254, "change_eV": -0.004}], "free_holes": {"with_the_dopant": {"fermi_level_below_the_valence_edge_eV": 0.171, "fermi_level_below_the_conduction_edge_eV": 0.884, "optical_mass_in_electron_masses": 0.286, "unscreened_plasma_energy_eV": 1.1}, "undoped_in_a_uniform_background": {"gap_change_eV": 0.006, "fermi_level_below_the_valence_edge_eV": 0.164, "optical_mass_in_electron_masses": 0.281, "unscreened_plasma_energy_eV": 1.11}, "undoped_with_rigid_bands": {"fermi_level_below_the_valence_edge_eV": 0.164, "optical_mass_in_electron_masses": 0.281, "optical_mass_by_axis": {"across c": 0.282, "along c": 0.279}, "unscreened_plasma_energy_eV": 1.11, "states_at_the_fermi_level_per_eV_cm3": 2.6e+21}}, "band_at_the_fermi_surface": {"slope_over_the_undoped_band's": 0.98, "at_each_pair_of_k_points": [0.98, 0.99, 0.99, 0.98], "with_only_the_seven_nearest_put_down_to_the_array": 0.97, "with_the_array's_own_slowing": 0.95, "weight_kept_percent": 94, "on_the_dopant_percent": 2.2, "mostly_in_its_shell": "p", "on_the_replaced_atom_when_undoped_percent": 0.5}, "scattering_potential_for_holes_eV_ang3": 220.0}, "LAK, a meta-GGA made for gaps and bonding": {"k_mesh": "3×3×3, through Γ", "spin": "It was run without spin.", "outcome": "Each dopant gives 1 free hole to the host's valence band, or 2.5×10²⁰ cm⁻³.", "undoped_gap_eV": 0.929, "gap_change_eV": -0.049, "conduction_edge": {"shift_eV": 0.02, "weight_kept_percent": 99, "on_the_dopant_percent": 0.3}, "valence_edge": {"shift_eV": 0.069, "weight_kept_percent": 90, "on_the_dopant_percent": 3.0, "split_between": [{"shift_eV": -0.25, "weight_percent": 8}, {"shift_eV": 0.069, "weight_percent": 90}]}, "next_valleys": [{"band": "conduction", "at": "0.33 of the way from Γ to Z", "from_the_edge_when_undoped_eV": 0.156, "change_eV": -0.002}], "free_holes": {"with_the_dopant": {"fermi_level_below_the_valence_edge_eV": 0.151, "fermi_level_below_the_conduction_edge_eV": 1.03, "optical_mass_in_electron_masses": 0.333, "unscreened_plasma_energy_eV": 1.02}, "undoped_in_a_uniform_background": {"gap_change_eV": 0.005, "fermi_level_below_the_valence_edge_eV": 0.143, "optical_mass_in_electron_masses": 0.325, "unscreened_plasma_energy_eV": 1.03}, "undoped_with_rigid_bands": {"fermi_level_below_the_valence_edge_eV": 0.143, "optical_mass_in_electron_masses": 0.324, "optical_mass_by_axis": {"across c": 0.325, "along c": 0.324}, "unscreened_plasma_energy_eV": 1.03, "states_at_the_fermi_level_per_eV_cm3": 2.9e+21}}, "band_at_the_fermi_surface": {"slope_over_the_undoped_band's": 0.97, "at_each_pair_of_k_points": [0.97, 0.98, 0.98, 0.97], "with_only_the_seven_nearest_put_down_to_the_array": 0.96, "with_the_array's_own_slowing": 0.93, "weight_kept_percent": 92, "on_the_dopant_percent": 2.7, "mostly_in_its_shell": "p", "on_the_replaced_atom_when_undoped_percent": 0.5}, "scattering_potential_for_holes_eV_ang3": 220.0}, "no_result": {"HSE06": "It wasn't run in this cell."}, "agreement": "The methods agree on the number of free carriers. At the undoped lattice the gap narrows in r²SCAN, TASK and LAK. Against the rigid bands', the optical mass changes by no more than 8% in r²SCAN, TASK and LAK."}, "run_times": ["PBEsol relaxation of a doped cell in VASP, 12 runs (64 atoms): 195 to 438 s each on 8 vCPUs (AMD EPYC, Intel Xeon).", "r²SCAN relaxation of a doped cell in VASP, 5 runs (64 to 192 atoms): 455 to 4,917 s each on 32 vCPUs (AMD EPYC, Intel Xeon).", "r²SCAN bands of the doped cell in VASP (192 atoms): 5,211 s on 32 vCPUs (AMD EPYC).", "r²SCAN bands of the undoped cell in VASP (192 atoms): 2,891 s on 32 vCPUs (AMD EPYC).", "r²SCAN bands of the undoped cell with carriers in a uniform background in VASP (192 atoms): 2,981 s on 32 vCPUs (Intel Xeon).", "TASK bands of the doped cell in VASP (192 atoms): 5,533 s on 32 vCPUs (AMD EPYC).", "TASK bands of the undoped cell in VASP (192 atoms): 2,824 s on 32 vCPUs (AMD EPYC).", "TASK bands of the undoped cell with carriers in a uniform background in VASP (192 atoms): 3,414 s on 32 vCPUs (AMD EPYC).", "LAK bands of the doped cell in VASP (192 atoms): 3,297 s on 32 vCPUs (AMD EPYC).", "LAK bands of the undoped cell in VASP (192 atoms): 2,602 s on 32 vCPUs (AMD EPYC).", "LAK bands of the undoped cell with carriers in a uniform background in VASP (192 atoms): 3,562 s on 32 vCPUs (Intel Xeon).", "r²SCAN stress of the doped cell in VASP (192 atoms): 6,230 s on 32 vCPUs (AMD EPYC).", "r²SCAN stress of the undoped cell in VASP (192 atoms): 3,277 s on 32 vCPUs (AMD EPYC)."]}